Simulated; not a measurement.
{"formula": "U4C2N", "space_group": "R-3m", "property": "optical response and colour of a metal", "method": {"name": "r²SCAN", "program": "dft", "known_error": "In our tests on 21 metals, its reflectance near 633 nm missed the measured one by 4 percentage points in the median, but by 19 to 28 in copper, TiN and AuAl₂, and in an earlier test by 38 in VN."}, "notes": ["The spectrum is that of independent particles, without local fields or spin–orbit coupling. The free electrons' damping isn't calculated, but taken as 0.1 eV. The transitions between bands are smeared by 0.1 eV, and their lifetimes, which would smooth peaks and dips, are left out.", "A reflectance is a flat surface's at normal incidence, and the colour is that of its mirror reflection in daylight. They and ε are means over polarisations. The film is free-standing and has that mean ε, and the sunlight is AM1.5G. The sphere is far smaller than the wavelength, and a value for a range is a mean over photon energy. The dip is the lowest clear local minimum from 390 to 750 nm, and its place is only rough.", "These are the figures of the magnetic order that is given, and can change much with that order. The plasma energy and colour can be far off if the moments are false. Correlation, which makes the electrons of a narrow f band heavier, is left out, so the real plasma energies are probably lower. r²SCAN misplaces the f levels of uranium, so the transitions from or to them are unreliable.", "The lowest plasmon is taken as the first energy at which ε₁ rises through zero with an ε₂ under 2, or under 5 if that zero is sharp. The strongest peak of energy loss can lie far higher. Over 8 eV ε₁ often grazes zero, so the plasmon can be many eV wide, and another zero could have counted. Its energy hasn't been tested against measurement.", "The remaining notes are on the crystal's structure and ground state.", "A partly filled 5f shell has several states in r²SCAN, and a calculation can end in one that is up to 0.1 eV per atom above the lowest, with another gap and another ranking of the magnetic orders. In our tests, r²SCAN's volumes for metals with moments on uranium ran from 4% too small to 7% too large.", "DFT can miss strong correlation in the 5f bands of uranium, so the real states at the Fermi level may be quite different.", "r²SCAN can give a metal moments that are too large, or that the real one lacks, and can choose the wrong order."], "caution": "The crystal's structure or ground state is in some doubt; see the notes after the results.", "structure": {"cell": {"a": 3.475, "c": 31.436}, "sites": [["U", "6c", 0, 0, 0.1406], ["U", "6c", 0, 0, 0.2872], ["C", "6c", 0, 0, 0.4274], ["N", "3a", 0, 0, 0]], "relaxed_in": "r²SCAN", "starting_structure": "a calculated one from the Alexandria database"}, "values": {"unscreened_plasma_energy_of_free_electrons_eV": 3.0, "least_unscreened_plasma_energy_over_polarisations_eV": 2.46, "polarisation_of_plasmon_and_onset": "across c", "lowest_plasmon_eV": 16.44, "interband_onset_eV": null, "reflectance_percent": {"450 nm": 47, "550 nm": 47, "633 nm": 46, "650 nm": 45}, "permittivity_at_633_nm": {"ε1": 9.0, "ε2": 17}, "dip_in_reflectance": {"wavelength_nm": 740, "reflectance_percent": 41}, "interband_ε2": {"0.5 eV": 43, "0.75 eV": 39, "1 eV": 25, "1.25 eV": 20, "1.5 eV": 15, "2 eV": 17, "3 eV": 15, "5 eV": 13}, "colour_CIELAB": {"L*": 74, "a*": -1, "b*": -1, "C*": 1}, "sunlight_absorbed_by_an_opaque_piece_percent": 50, "daylight_through_a_10_nm_film_percent": 25, "width_of_hyperbolic_range_eV": 0.0, "absorption_of_a_small_sphere_in_water_um2_per_um3": {"400 to 700 nm": 12, "700 to 1350 nm": 6.7}, "mean_interband_ε2_from_800_to_2500_nm": 27}, "ground_state": {"method": "r²SCAN", "program": "dft", "energy_above_hull_meV_per_atom": 11, "magnetic_order": "antiferromagnetic"}, "notes_on_the_results": {"notes": ["The free electrons' plasma energy is 3.00 eV (3.2 across c and 2.5 along c). The plasmon is given for light polarised across c, where the crystal conducts best. That polarisation's ε₁ first rises through zero at 1.01 eV, but with an ε₂ of 25 that is too damped to count as a plasmon. The lowest zero that is sharp, or has little loss, is the plasmon at 16.44 eV.", "Up to 8 eV, the mean ε₂ of the transitions between bands has local peaks of 18 at 2.5 eV and 14 at 4.7 eV. For light polarised across c, the ε₂ of the transitions between bands is already over 1 at 0.3 eV, the lowest energy that is looked at, so no onset is given. A clear window, in which it stays under 1 just above the plasmon, is looked for only where the plasmon lies under 5 eV.", "At 633 nm, by axis, ε is 7.9 + 21i across c and 11 + 9.6i along c. Depending on the polarisation, it reflects 50% across c and 37% along c, a contrast of 13 points.", "Between 0.5 and 5 eV, a small sphere of it in water absorbs with its most prominent peak at 1.42 eV, where its cross-section for each volume is 8.6 μm² per μm³ and ε is 0.42 + 10i for the polarisation that absorbs most. By 5 eV that cross-section has risen further, to 39. The sphere's plasmon needs ε₁ near −3.5 and a small ε₂.", "From 6.53 eV to 7.11 eV, ε₁ is negative for one polarisation and positive for another, and that is the widest of several such stretches. But to count as hyperbolic it has to be larger in size than ε₂ in both, and no such range is 0.05 eV wide. Within that stretch it comes nearest at 6.92 eV, where ε is −0.89 + 7.0i across c and 0.88 + 7.0i along c.", "The remaining notes are on the crystal's structure and ground state.", "The ground state's moments on uranium are the spins alone, without the orbital moments that spin–orbit coupling brings. The real moments on uranium, and their order, may be quite different, and in many such metals they vanish."]}, "run_times": {"this_property": ["r²SCAN single point with independent-particle optics (7 atoms, 784 k-points, 82 empty bands, k·p interpolation between the k-points, spin-polarised): 46 min on 16 vCPUs (Intel Xeon)."]}}